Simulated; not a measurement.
{"material": "amorphous Al₇₄Zr₁₆Nb₁₀ oxide", "family": "amorphous high-κ oxides", "design": {"base": "Al", "second": "Zr", "second_percent": 16, "third": "Nb", "third_percent": 10, "fourth": null, "fourth_percent": 0, "nitrogen": 0}, "nominal_atomic_percent": {"Al": 27.61, "Nb": 3.73, "O": 62.69, "Zr": 5.97}, "method": "One cell of this glass, which learned potentials quenched from the melt and DFT then relaxed. One cell's values scatter about the glass's. Springs kept the hot anions from pairing. So fast a quench leaves more disorder than a real glass has, and the composition may really crystallise or unmix. VASP then calculated the cells in r²SCAN+rVV10 at one k-point, without spin. A cell counts as relaxed if no force is over 0.15 eV/Å. A learned potential proposes how the ions follow a strain or a field, and directions in which it slides are pinned. That can leave one cell's modulus a fifth too high. The moduli are Voigt's averages, an upper bound. Neighbours are counted within 1.32 times the cation's usual distance to its three nearest anions, and their means are over the cations. The mean bond length averages each kind of bond's median. The formation energy is from the elements' crystals and molecules, whose runs had their own cutoff and k-meshes, with no correction. The electrons' responses are plain r²SCAN's. The spectrum is of independent electrons on a finer mesh, with the empty bands raised by HSE06's shift. Tauc's line is fitted where α is 30,000 to 200,000 per cm, and no gap is given where it ends well below the cells' lowest transitions. The index is at 633 nm, from ε∞ in a finite field, with that spectrum's dispersion.", "check_against_measurements": {"summary": "Against measurements on dense films and bulk glasses of oxides and oxynitrides, this method's mean error, and its root-mean-square error in a change, were: density 1% low and 5% (45 cases); Young's modulus 18% low and 21% (29 cases); index 1% high and 3% (34 cases); dielectric constant κ 3% low and 37% (76 cases); Tauc gap 13% low and 23% (31 cases, and 1 with no value). Over amorphous materials of all sorts, they were 1% high and 2% for 50 bond lengths, and 1% high and 13% for 53 coordination numbers. No formation energy or thermal conductivity was compared.", "properties": {"density": {"bar": "met", "least_change_taken_as_resolved": "12%"}, "Young's modulus": {"bar": "missed, with an error in a change of 21% (23% among films), against a bar of 11% and 64% for predicting no change", "least_change_taken_as_resolved": "26%"}, "refractive index": {"bar": "missed, with an error in a change of 4.1% among films, against a bar of 3.5% and 19% for predicting no change", "least_change_taken_as_resolved": "7%"}, "dielectric constant κ": {"bar": "missed, with an error in a change of 37% (45% among films), against a bar of 15% and 90% for predicting no change", "least_change_taken_as_resolved": "57%"}, "Tauc gap": {"bar": "missed, with an error in a change of 23%, against a bar of 9% and 39% for predicting no change", "least_change_taken_as_resolved": "26%"}, "mean bond length": {"bar": "missed, with an error in a change of 2.7% among films, against a bar of 2% and 22% for predicting no change", "least_change_taken_as_resolved": "4%"}, "mean coordination number": {"bar": "missed, with an error in a change of 13% (15% among films), against a bar of 10% and 69% for predicting no change", "least_change_taken_as_resolved": "17%"}}}, "atoms_in_the_cell": {"Al": 28, "Nb": 4, "O": 64, "Zr": 6}, "density_g_per_cm3": 3.952, "youngs_modulus_gpa": 159.967, "mean_coordination": 5.105, "mean_bond_length_angstrom": 1.904, "formation_energy_ev_per_atom": -3.262, "bulk_modulus_gpa": 132.726, "shear_modulus_gpa": 61.567, "failures": [], "structure_from_the_learned_potential": {"cubic_cell_side_angstrom": 10.438, "positions_angstrom": {"Al": [[9.53, 4.662, 1.297], [9.779, 3.137, 8.816], [10.097, 2.949, 5.932], [1.541, 5.086, 7.296], [1.207, 8.423, 0.837], [2.883, 6.991, 9.456], [8.744, 8.6, 9.688], [2.548, 8.612, 6.858], [5.609, 2.215, 5.387], [10.158, 6.268, 9.294], [4.073, 0.649, 7.806], [2.025, 5.673, 1.963], [8.026, 4.492, 3.974], [9.962, 0.516, 0.291], [6.853, 6.419, 1.019], [9.119, 7.37, 2.503], [1.158, 9.968, 8.698], [4.331, 8.438, 1.738], [8.617, 1.863, 2.793], [4.051, 9.879, 4.816], [10.029, 5.977, 5.183], [7.322, 9.997, 1.905], [1.59, 8.544, 3.427], [2.996, 2.889, 5.916], [4.147, 4.065, 8.644], [7.176, 0.043, 5.005], [10.247, 9.363, 5.707], [2.754, 6.614, 4.959]], "Nb": [[6.619, 2.921, 0.186], [2.238, 1.89, 10.405], [5.012, 4.301, 3.259], [5.089, 6.068, 6.86]], "O": [[5.521, 4.392, 7.353], [9.764, 10.255, 8.947], [9.091, 6.115, 3.725], [1.365, 6.145, 8.638], [5.535, 9.864, 1.555], [7.607, 9.274, 8.401], [4.134, 5.826, 8.881], [2.802, 3.486, 9.78], [8.58, 9.813, 0.637], [2.99, 4.127, 7.156], [8.653, 9.96, 6.148], [1.395, 2.52, 5.362], [4.569, 8.607, 3.656], [0.266, 2.07, 9.974], [2.446, 0.889, 8.565], [4.105, 3.176, 4.545], [8.029, 2.466, 9.304], [7.346, 1.523, 1.335], [6.64, 5.411, 3.163], [4.163, 8.125, 10.368], [5.567, 0.277, 8.651], [10.295, 7.817, 10.183], [6.585, 8.848, 5.316], [0.191, 8.198, 2.31], [4.463, 5.911, 4.772], [9.636, 2.071, 4.352], [9.673, 4.626, 9.911], [2.256, 1.998, 1.956], [1.146, 10.121, 0.147], [3.889, 9.772, 6.6], [7.627, 8.294, 2.733], [5.832, 7.584, 7.789], [6.631, 3.364, 4.467], [1.283, 5.721, 5.645], [9.478, 1.977, 7.304], [1.008, 9.581, 6.933], [8.635, 6.22, 1.263], [9.175, 4.419, 5.407], [0.504, 9.892, 4.178], [8.871, 7.026, 8.324], [5.233, 2.855, 9.463], [6.902, 1.32, 6.26], [10.069, 1.216, 1.964], [8.558, 3.639, 2.427], [5.223, 2.832, 2.008], [2.018, 6.732, 3.37], [3.576, 4.881, 2.317], [2.373, 8.554, 8.653], [2.614, 9.018, 2.012], [6.782, 6.381, 5.803], [5.415, 7.032, 1.914], [2.088, 6.82, 0.617], [2.429, 8.434, 5.031], [3.289, 6.924, 6.71], [9.682, 7.642, 5.739], [3.804, 0.913, 0.354], [2.942, 0.536, 3.923], [7.848, 0.365, 3.429], [0.213, 3.993, 7.481], [7.129, 7.798, 10.354], [0.677, 4.65, 1.913], [5.388, 0.67, 4.377], [6.661, 4.736, 0.428], [4.288, 1.947, 6.657]], "Zr": [[4.189, 1.072, 2.307], [7.976, 0.809, 7.887], [7.832, 7.921, 6.815], [6.14, 7.376, 3.922], [5.695, 8.853, 9.389], [0.982, 1.35, 3.561]]}}, "structure_relaxed_by_dft": {"cubic_cell_side_angstrom": 10.427, "positions_angstrom": {"Al": [[9.522, 4.651, 1.29], [9.762, 3.133, 8.805], [10.08, 2.954, 5.926], [1.542, 5.08, 7.29], [1.212, 8.422, 0.829], [2.888, 6.979, 9.446], [8.743, 8.584, 9.673], [2.543, 8.608, 6.855], [5.602, 2.222, 5.384], [10.154, 6.26, 9.285], [4.067, 0.655, 7.8], [2.021, 5.666, 1.962], [8.023, 4.492, 3.97], [9.944, 0.517, 0.287], [6.852, 6.411, 1.03], [9.117, 7.366, 2.495], [1.149, 9.957, 8.682], [4.321, 8.416, 1.729], [8.6, 1.853, 2.791], [4.04, 9.862, 4.816], [10.015, 5.977, 5.181], [7.32, 9.988, 1.9], [1.592, 8.542, 3.423], [2.99, 2.885, 5.898], [4.157, 4.041, 8.623], [7.156, 0.049, 5.006], [10.218, 9.356, 5.7], [2.754, 6.61, 4.96]], "Nb": [[6.605, 2.921, 0.221], [2.23, 1.879, 10.39], [5.007, 4.314, 3.256], [5.083, 6.063, 6.874]], "O": [[5.536, 4.372, 7.34], [9.752, 10.243, 8.931], [9.098, 6.108, 3.713], [1.373, 6.13, 8.637], [5.541, 9.833, 1.509], [7.591, 9.271, 8.411], [4.133, 5.808, 8.854], [2.806, 3.466, 9.74], [8.574, 9.797, 0.632], [2.999, 4.135, 7.128], [8.624, 9.948, 6.151], [1.385, 2.528, 5.35], [4.575, 8.621, 3.632], [0.26, 2.066, 9.963], [2.437, 0.885, 8.548], [4.101, 3.169, 4.529], [8.026, 2.458, 9.325], [7.34, 1.498, 1.345], [6.649, 5.413, 3.159], [4.156, 8.095, 10.35], [5.568, 0.294, 8.638], [10.29, 7.807, 10.175], [6.556, 8.844, 5.319], [0.197, 8.194, 2.306], [4.457, 5.908, 4.763], [9.615, 2.076, 4.346], [9.663, 4.622, 9.899], [2.26, 1.988, 1.951], [1.147, 10.121, 0.143], [3.887, 9.768, 6.601], [7.619, 8.277, 2.727], [5.826, 7.58, 7.805], [6.615, 3.371, 4.452], [1.281, 5.722, 5.643], [9.457, 1.984, 7.294], [1.0, 9.568, 6.918], [8.634, 6.209, 1.262], [9.159, 4.42, 5.406], [0.498, 9.878, 4.176], [8.87, 7.025, 8.316], [5.242, 2.852, 9.458], [6.893, 1.33, 6.254], [10.058, 1.213, 1.962], [8.535, 3.631, 2.406], [5.226, 2.819, 2.008], [2.019, 6.727, 3.367], [3.569, 4.872, 2.3], [2.359, 8.542, 8.648], [2.616, 9.015, 2.003], [6.777, 6.371, 5.802], [5.403, 7.009, 1.918], [2.089, 6.811, 0.62], [2.448, 8.437, 5.02], [3.286, 6.928, 6.708], [9.66, 7.639, 5.73], [3.801, 0.902, 0.344], [2.933, 0.537, 3.929], [7.84, 0.349, 3.434], [0.214, 3.991, 7.475], [7.134, 7.78, 10.346], [0.681, 4.629, 1.907], [5.38, 0.674, 4.379], [6.643, 4.738, 0.429], [4.28, 1.955, 6.654]], "Zr": [[4.183, 1.052, 2.299], [7.955, 0.821, 7.895], [7.803, 7.917, 6.82], [6.134, 7.375, 3.922], [5.698, 8.869, 9.425], [0.98, 1.353, 3.559]]}}, "run_times": ["melt and quench on the learned potential PET-MAD-S 1.6 (with VASP's single points, to correct its pressure), 6 runs (96 to 102 atoms): 5,829 to 11,498 s each on 4 vCPUs (AMD EPYC, Intel Xeon).", "r²SCAN+rVV10 relaxation in VASP, 6 runs (96 to 102 atoms): 209 to 369 s each on 16 vCPUs (AMD EPYC, Intel Xeon).", "r²SCAN response to a field in VASP, 4 runs (96 to 102 atoms): 649 to 1,928 s each on 16 vCPUs (AMD EPYC, Intel Xeon).", "r²SCAN+rVV10 force constants in VASP, 4 runs (96 to 102 atoms): 401 to 629 s each on 16 vCPUs (AMD EPYC, Intel Xeon).", "r²SCAN+rVV10 elastic constants in VASP, 6 runs (96 to 102 atoms): 718 to 1,070 s each on 16 vCPUs (AMD EPYC, Intel Xeon).", "HSE06 levels in VASP, 4 runs (96 to 102 atoms): 94 to 204 s each on 16 vCPUs (AMD EPYC, Intel Xeon).", "r²SCAN optical spectrum in VASP, 4 runs (96 to 102 atoms): 454 to 667 s each on 16 vCPUs (AMD EPYC)."]}